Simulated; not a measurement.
{"formula": "Ag9ZnGa2", "space_group": "P4/mmm", "property": "Bader charges", "method": {"name": "r²SCAN, with Bader's analysis of the density", "program": "our DFT code", "known_error": "In our tests on over 100 crystals, our DFT code's and VASP's mean charges of an element differed by 0.01 e in the median, and by about 0.3 e at most, in perchlorates, where our DFT code's match a calculation with all the electrons."}, "notes": ["A Bader charge is not an oxidation state: in a salt it's usually smaller, and in an alloy it also counts how the atoms share the space.", "Our own script averages the atoms' charges, and gives any maximum of the density on a bond between two like atoms of a non-metal or metalloid to those atoms.", "Electrons between the atoms, as in an electride, count as an atom's unless the density has a maximum there."], "values": {"mean_charges_e": {"Ag": -0.09, "Zn": 0.33, "Ga": 0.26}, "mean_basin_volumes_Å3": {"Ag": 17.4, "Zn": 13.8, "Ga": 15.6}}, "structure": {"cell": {"a": 4.055, "c": 12.239}, "sites": [["Ag", "1a", 0, 0, 0], ["Ag", "2e", 0, 0.5, 0.5], ["Ag", "2g", 0, 0, 0.3319], ["Ag", "4i", 0, 0.5, 0.1643], ["Zn", "1c", 0.5, 0.5, 0], ["Ga", "2h", 0.5, 0.5, 0.3322]], "relaxed_in": "r²SCAN", "starting_structure": "a calculated one from the Alexandria database"}, "ground_state": {"method": "r²SCAN", "program": "our DFT code", "energy_above_hull_meV_per_atom": 36, "magnetic_order": "none"}, "run_times": {"this_property": ["Our DFT code, r²SCAN single point with Bader charges (12 atoms, 432 k-points): 31 s on 4 vCPUs (AMD EPYC)."]}}